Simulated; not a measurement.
{"material": "amorphous Ta₀.₇Si₀.₃O₂.₃₅ on monolayer MoS₂", "family": "amorphous insulators on monolayer channels", "design": {"channel": "MoS2", "host": "Ta", "guest": "Si", "share": 0.3, "nitrogen": 0}, "what": "one periodic stack of amorphous Ta₀.₇Si₀.₃O₂.₃₅ and monolayer MoS₂, with two interfaces", "formula": "Mo12Ta24H8O84S24Si10", "method": "A stack is periodic, with one perfect trigonal prismatic sheet of 12 formula units between the two faces of a film of the insulator. The film was melted and quenched alone by the learned potential PET-MAD, with every mass set to 25 u, and four hydrogens on each face, which extra anions balance (two H₂O in an oxide). Restraints kept it within 21 Å, the anions apart, and each hydrogen on an anion near its face. That potential, with D3's dispersion, laid the sheet on the film and set the stack's height. Then r²SCAN+rVV10 relaxed its atoms for up to about eight steps at Γ, and r²SCAN at one other k-point lined up the sheet and the film's middle by the potentials at their atoms. The insulator's edges are medians over 6 cells of the glass alone, which PET-MAD quenched and r²SCAN relaxed. They are from PBE0 with 1/ε∞ of exact exchange, in one snapshot of PET-MAD's zero-point and 300 K vibrations. The sheet is cut from the 2H crystal, as r²SCAN+rVV10 relaxes that. Its edges are the free sheet's in HSE06, each moved as spin–orbit coupling moves r²SCAN's. The code is our DFT code, but for the crystal, the spin–orbit shifts and the glass's ε∞, which are VASP's.", "check_against_measurements": {"summary": "This method failed its check, against 20 barriers for holes by photoemission on MoS₂ and WS₂ of one or more layers. A change of insulator was 1.31 eV off (root mean square), where 0.5 was allowed and predicting no change gives 1.28. The values were 1.0 eV off, and the worst, one each of TiO₂ and ZnO, 2.5 eV. Three changes of channel on silica were 0.95 eV off, against 0.57. Six conduction edges by internal photoemission were from 0.4 eV too low to 1.4 eV too high. These figures are from before hydrogen was tethered to the anions in the melt. The channel's gap, which the barrier for electrons subtracts, is unchecked, as are the density, the permittivity and the bonds.", "properties": {}}, "caveats": ["The barriers rest on the dipoles of the film's faces, which the potential and the assumed amount of hydrogen set, and the standard errors leave that out. The potential feels no long-range field, and nothing keeps a film unpolarised. So a stack's barriers are for the film's middle, between faces whose own can differ by 2 eV. An insulator that is grown on a sheet may meet it quite differently, and its screening of the sheet's gap isn't included.", "A stack has a gap if r²SCAN gives it over 0.3 eV at its one k-point. The others are averaged in, and the mean is unsound if they are the majority.", "By our own rule, a cell is partly crystallised if its cations' strongest Bragg peak is over half a perfect crystal's. Glassy ones have 0.15 to 0.4 of it, and some lie between.", "The hybrid's gaps of these glasses can miss those of real films by about 2 eV either way. Silica's is 9.9 eV against a measured 8.9 (Afanas'ev and Stesmans, 2000).", "The quick quench leaves defects in some films, such as molecules of water, or silicon with under four anions."], "this_stack": {"electron_barrier_ev": 0.641, "hole_barrier_ev": 3.455, "r2scan_gap_at_one_k_point_ev": 1.682}, "mean_of_all_stacks": {"electron_barrier_ev": 1.301, "hole_barrier_ev": 2.797, "percent_with_a_gap": 100.0}, "partly_crystallised": false, "strongest_bragg_peak_of_the_cations": 0.24, "closest_pair_across_without_hydrogen": {"atoms": "S–O", "angstrom": 3.01}, "hydrogens_on_no_anion": 0, "oxygens_with_two_or_more_hydrogens": 2, "silicons_with_under_four_anions": 0, "quench_ps": 14.4, "structure_from_learned_potential": {"lattice_angstrom": [[11.0, 0.0, 0.0], [-5.5, 9.526, 0.0], [0.0, 0.0, 27.36]], "sites_fractional": [["Mo", 0.1676, 0.671, 0.0576], ["S", 0.8346, 0.3377, 0.0014], ["S", 0.8332, 0.336, 0.1153], ["Mo", 0.3331, 0.003, 0.0575], ["S", 0.9997, 0.6697, 0.0012], ["S", 0.0016, 0.6712, 0.1148], ["Mo", 0.1675, 0.1708, 0.0583], ["S", 0.8333, 0.8362, 0.0013], ["S", 0.8341, 0.838, 0.1148], ["Mo", 0.3347, 0.5043, 0.058], ["S", 0.0022, 0.1734, 0.0021], ["S", 0.0006, 0.1706, 0.1153], ["Mo", 0.5, 0.8372, 0.0572], ["S", 0.1678, 0.5039, 0.0012], ["S", 0.1687, 0.5059, 0.1148], ["Mo", 0.5001, 0.3362, 0.0587], ["S", 0.1665, 0.0039, 0.0011], ["S", 0.1669, 0.0033, 0.1147], ["Mo", 0.6668, 0.6697, 0.0583], ["S", 0.335, 0.3374, 0.0014], ["S", 0.3337, 0.3378, 0.1151], ["Mo", 0.8345, 0.0047, 0.058], ["S", 0.5013, 0.67, 0.0009], ["S", 0.5009, 0.6722, 0.1145], ["Mo", 0.6669, 0.1702, 0.0578], ["S", 0.3331, 0.8371, 0.0004], ["S", 0.3336, 0.8373, 0.1141], ["Mo", 0.8338, 0.5033, 0.0586], ["S", 0.5003, 0.1709, 0.0012], ["S", 0.4994, 0.1685, 0.1145], ["Mo", 0.0007, 0.8368, 0.0579], ["S", 0.6661, 0.5018, 0.0026], ["S", 0.6671, 0.5037, 0.1155], ["Mo", 0.0014, 0.3379, 0.0586], ["S", 0.668, 0.0045, 0.0006], ["S", 0.6667, 0.0036, 0.1138], ["Ta", 0.6646, 0.9913, 0.247], ["O", 0.0827, 0.941, 0.4046], ["O", 0.915, 0.0706, 0.8095], ["O", 0.2826, 0.1247, 0.7428], ["O", 0.3094, 0.2309, 0.5669], ["Si", 0.3074, 0.2552, 0.7079], ["O", 0.6817, 0.0969, 0.3054], ["O", 0.7668, 0.679, 0.3147], ["Ta", 0.5553, 0.1332, 0.4237], ["Ta", 0.009, 0.515, 0.4007], ["O", 0.3736, 0.7407, 0.5834], ["O", 0.3832, 0.489, 0.6398], ["Ta", 0.6434, 0.8642, 0.4349], ["Ta", 0.8344, 0.7506, 0.5072], ["O", 0.3403, 0.4245, 0.404], ["O", 0.6906, 0.5975, 0.4755], ["O", 0.7847, 0.8797, 0.4761], ["O", 0.9343, 0.9549, 0.3091], ["O", 0.563, 0.4268, 0.5834], ["Ta", 0.0181, 0.6949, 0.7332], ["O", 0.4221, 0.4417, 0.5013], ["O", 0.813, 0.6552, 0.5683], ["Ta", 0.1376, 0.3314, 0.4064], ["Ta", 0.3041, 0.2169, 0.4941], ["O", 0.7057, 0.5506, 0.8982], ["O", 0.7085, 0.0959, 0.7723], ["O", 0.0545, 0.4074, 0.3588], ["O", 0.1649, 0.2355, 0.4664], ["O", 0.9054, 0.1162, 0.7132], ["O", 0.3951, 0.2497, 0.6602], ["Si", 0.9384, 0.4792, 0.6413], ["O", 0.9885, 0.7613, 0.4794], ["O", 0.2136, 0.4166, 0.5584], ["O", 0.3396, 0.9944, 0.674], ["Si", 0.3247, 0.0038, 0.7333], ["O", 0.8641, 0.444, 0.8536], ["O", 0.6679, 0.1892, 0.4821], ["O", 0.8173, 0.0631, 0.2117], ["O", 0.4564, 0.6464, 0.7725], ["O", 0.1189, 0.4628, 0.4456], ["O", 0.7321, 0.8734, 0.7521], ["O", 0.3786, 0.3986, 0.7374], ["Ta", 0.4045, 0.5707, 0.7023], ["O", 0.1605, 0.2375, 0.6864], ["O", 0.68, 0.5214, 0.7954], ["O", 0.4586, 0.3633, 0.8634], ["O", 0.1137, 0.0017, 0.6277], ["O", 0.2099, 0.5911, 0.8383], ["Ta", 0.3119, 0.0914, 0.6187], ["O", 0.6048, 0.9677, 0.5815], ["Si", 0.8171, 0.0389, 0.7613], ["O", 0.7754, 0.8945, 0.6323], ["O", 0.6748, 0.4147, 0.2933], ["O", 0.6393, 0.7293, 0.836], ["Si", 0.8936, 0.1199, 0.8636], ["O", 0.5292, 0.8728, 0.4885], ["Ta", 0.1787, 0.8685, 0.4465], ["O", 0.7644, 0.8711, 0.3767], ["O", 0.7858, 0.4552, 0.6289], ["O", 0.6238, 0.2451, 0.3709], ["O", 0.9413, 0.0464, 0.9044], ["Ta", 0.4173, 0.8812, 0.5397], ["Ta", 0.5791, 0.0572, 0.8241], ["O", 0.992, 0.203, 0.5981], ["O", 0.6078, 0.6143, 0.706], ["O", 0.9552, 0.1472, 0.4088], ["O", 0.4541, 0.601, 0.2312], ["O", 0.8797, 0.7377, 0.7469], ["O", 0.0189, 0.632, 0.6695], ["Ta", 0.5733, 0.8077, 0.6128], ["O", 0.5801, 0.2148, 0.8491], ["O", 0.9991, 0.559, 0.7743], ["O", 0.9341, 0.3051, 0.5213], ["Si", 0.8125, 0.3314, 0.4978], ["O", 0.5003, 0.8696, 0.2093], ["O", 0.626, 0.4944, 0.3805], ["O", 0.0308, 0.3373, 0.7759], ["O", 0.4633, 0.2715, 0.4507], ["O", 0.7317, 0.0833, 0.8673], ["O", 0.6104, 0.1519, 0.227], ["O", 0.2077, 0.5061, 0.7067], ["O", 0.9362, 0.9375, 0.5495], ["O", 0.7659, 0.4095, 0.5365], ["O", 0.0273, 0.468, 0.5969], ["O", 0.5296, 0.674, 0.4249], ["Ta", 0.5953, 0.2116, 0.2972], ["O", 0.6634, 0.8349, 0.2829], ["Ta", 0.5177, 0.4909, 0.4332], ["Ta", 0.01, 0.039, 0.3709], ["O", 0.4436, 0.0228, 0.7712], ["O", 0.4115, 0.5637, 0.8861], ["Ta", 0.0255, 0.4456, 0.8291], ["O", 0.3641, 0.9945, 0.4212], ["O", 0.8822, 0.5413, 0.3585], ["O", 0.6171, 0.0079, 0.4053], ["O", 0.2211, 0.0259, 0.4937], ["O", 0.2558, 0.8109, 0.501], ["O", 0.1876, 0.8514, 0.7479], ["O", 0.4686, 0.8688, 0.8503], ["O", 0.393, 0.0286, 0.5726], ["Ta", 0.9538, 0.0166, 0.6074], ["Si", 0.7405, 0.5306, 0.3361], ["Si", 0.7282, 0.487, 0.5785], ["O", 0.8642, 0.4239, 0.4484], ["O", 0.9224, 0.3599, 0.6798], ["Ta", 0.4189, 0.677, 0.8388], ["Ta", 0.6849, 0.6865, 0.7653], ["O", 0.5548, 0.663, 0.5697], ["O", 0.139, 0.7083, 0.4072], ["Si", 0.0473, 0.3517, 0.5657], ["Ta", 0.4116, 0.4643, 0.5716], ["Ta", 0.6788, 0.4282, 0.8526], ["O", 0.4848, 0.76, 0.6746], ["O", 0.162, 0.2056, 0.3546], ["O", 0.9977, 0.2915, 0.8689], ["O", 0.4138, 0.122, 0.2997], ["Si", 0.774, 0.8281, 0.3192], ["Ta", 0.0485, 0.315, 0.7096], ["H", 0.5379, 0.1304, 0.2033], ["H", 0.4459, 0.5109, 0.2261], ["H", 0.532, 0.6514, 0.2536], ["H", 0.4588, 0.7682, 0.2098], ["H", 0.3868, 0.2991, 0.8413], ["H", 0.8746, 0.9538, 0.9157], ["H", 0.4355, 0.4373, 0.8748], ["H", 0.6576, 0.6832, 0.8633]]}, "structure_after_r2scan": {"lattice_angstrom": [[11.0, 0.0, 0.0], [-5.5, 9.526, 0.0], [0.0, 0.0, 27.36]], "sites_fractional": [["Mo", 0.1367, 0.6929, 0.0557], ["S", 0.8032, 0.3599, 0.9987], ["S", 0.8032, 0.3595, 0.113], ["Mo", 0.3033, 0.0257, 0.0559], ["S", 0.9694, 0.6925, 0.9987], ["S", 0.9703, 0.6927, 0.1129], ["Mo", 0.1365, 0.1929, 0.0561], ["S", 0.8034, 0.8597, 0.9993], ["S", 0.8034, 0.8596, 0.113], ["Mo", 0.3035, 0.5262, 0.0555], ["S", 0.9703, 0.1941, 0.9993], ["S", 0.9701, 0.1934, 0.1133], ["Mo", 0.4702, 0.8597, 0.0558], ["S", 0.1366, 0.5261, 0.9986], ["S", 0.1372, 0.5266, 0.1128], ["Mo", 0.4696, 0.3594, 0.0563], ["S", 0.1371, 0.0263, 0.9991], ["S", 0.1367, 0.026, 0.1131], ["Mo", 0.6361, 0.6925, 0.0559], ["S", 0.3034, 0.3589, 0.9987], ["S", 0.3029, 0.36, 0.1131], ["Mo", 0.8037, 0.027, 0.0562], ["S", 0.4702, 0.6932, 0.9985], ["S", 0.4697, 0.6928, 0.1127], ["Mo", 0.637, 0.1929, 0.0558], ["S", 0.3035, 0.8596, 0.9986], ["S", 0.3034, 0.8591, 0.1129], ["Mo", 0.8028, 0.5262, 0.056], ["S", 0.4702, 0.1932, 0.999], ["S", 0.4701, 0.1921, 0.1131], ["Mo", 0.9704, 0.8594, 0.056], ["S", 0.635, 0.5253, 0.9995], ["S", 0.6363, 0.5263, 0.1134], ["Mo", 0.9701, 0.3599, 0.056], ["S", 0.6371, 0.0264, 0.9988], ["S", 0.6367, 0.0263, 0.1128], ["Ta", 0.6629, 0.9796, 0.2479], ["O", 0.0923, 0.9347, 0.4047], ["O", 0.9376, 0.0723, 0.8089], ["O", 0.31, 0.1353, 0.7444], ["O", 0.3239, 0.2259, 0.5672], ["Si", 0.3197, 0.2575, 0.7081], ["O", 0.694, 0.094, 0.3058], ["O", 0.7753, 0.673, 0.3157], ["Ta", 0.5665, 0.1295, 0.4245], ["Ta", 0.02, 0.5102, 0.401], ["O", 0.3773, 0.7238, 0.5831], ["O", 0.4165, 0.5188, 0.638], ["Ta", 0.6515, 0.8587, 0.4359], ["Ta", 0.8423, 0.7462, 0.5081], ["O", 0.3499, 0.4153, 0.4038], ["O", 0.7005, 0.5927, 0.476], ["O", 0.7926, 0.877, 0.4778], ["O", 0.9402, 0.947, 0.3092], ["O", 0.5755, 0.4232, 0.584], ["Ta", 0.0475, 0.6935, 0.7319], ["O", 0.4313, 0.436, 0.5013], ["O", 0.8254, 0.6512, 0.569], ["Ta", 0.1459, 0.3236, 0.4058], ["Ta", 0.3152, 0.2124, 0.4947], ["O", 0.7116, 0.5483, 0.8929], ["O", 0.7211, 0.0856, 0.7745], ["O", 0.0681, 0.4045, 0.3588], ["O", 0.1758, 0.229, 0.4665], ["O", 0.9118, 0.107, 0.7129], ["O", 0.4022, 0.2541, 0.6589], ["Si", 0.9481, 0.4696, 0.643], ["O", 0.9973, 0.759, 0.4803], ["O", 0.222, 0.4028, 0.5606], ["O", 0.3667, 0.0066, 0.6752], ["Si", 0.349, 0.012, 0.7345], ["O", 0.8732, 0.4347, 0.8527], ["O", 0.6799, 0.1845, 0.4828], ["O", 0.8108, 0.0395, 0.2112], ["O", 0.4006, 0.6413, 0.7715], ["O", 0.1276, 0.4534, 0.4459], ["O", 0.7529, 0.8659, 0.7556], ["O", 0.384, 0.4045, 0.7355], ["Ta", 0.4036, 0.5778, 0.7049], ["O", 0.1668, 0.2272, 0.6886], ["O", 0.7055, 0.5092, 0.791], ["O", 0.4703, 0.3571, 0.8579], ["O", 0.1262, 0.9947, 0.6292], ["O", 0.2081, 0.594, 0.85], ["Ta", 0.3235, 0.0892, 0.6193], ["O", 0.6086, 0.9486, 0.5841], ["Si", 0.8315, 0.0323, 0.7628], ["O", 0.7798, 0.8742, 0.6322], ["O", 0.6827, 0.4074, 0.2949], ["O", 0.6218, 0.6879, 0.8261], ["Si", 0.9128, 0.113, 0.8641], ["O", 0.536, 0.8674, 0.4894], ["Ta", 0.1886, 0.8649, 0.4471], ["O", 0.7747, 0.8652, 0.3781], ["O", 0.7987, 0.4541, 0.6302], ["O", 0.6424, 0.2427, 0.3727], ["O", 0.9608, 0.0311, 0.9008], ["Ta", 0.4221, 0.8693, 0.541], ["Ta", 0.5949, 0.0492, 0.8272], ["O", 0.9973, 0.1903, 0.6002], ["O", 0.6086, 0.6152, 0.7109], ["O", 0.9647, 0.1414, 0.4096], ["O", 0.4273, 0.5877, 0.2372], ["O", 0.9053, 0.734, 0.7413], ["O", 0.0386, 0.6257, 0.6686], ["Ta", 0.5741, 0.7868, 0.6136], ["O", 0.596, 0.2056, 0.8528], ["O", 0.0263, 0.561, 0.7748], ["O", 0.9438, 0.2958, 0.5223], ["Si", 0.8248, 0.3263, 0.4988], ["O", 0.4901, 0.8597, 0.2146], ["O", 0.6361, 0.4904, 0.3817], ["O", 0.0562, 0.3423, 0.7761], ["O", 0.4745, 0.2657, 0.4512], ["O", 0.7498, 0.0727, 0.8685], ["O", 0.6113, 0.144, 0.2282], ["O", 0.2065, 0.4951, 0.6958], ["O", 0.9484, 0.9334, 0.551], ["O", 0.7786, 0.4042, 0.5379], ["O", 0.0338, 0.453, 0.5987], ["O", 0.5368, 0.6684, 0.4253], ["Ta", 0.6037, 0.2041, 0.2984], ["O", 0.6639, 0.8265, 0.2862], ["Ta", 0.5261, 0.4863, 0.434], ["Ta", 0.0161, 0.0302, 0.3711], ["O", 0.4625, 0.024, 0.7734], ["O", 0.4119, 0.54, 0.88], ["Ta", 0.0369, 0.4414, 0.8316], ["O", 0.3741, 0.9877, 0.4224], ["O", 0.8915, 0.5358, 0.3596], ["O", 0.6263, 0.0017, 0.4061], ["O", 0.2314, 0.0207, 0.494], ["O", 0.2611, 0.8024, 0.5026], ["O", 0.2098, 0.8581, 0.746], ["O", 0.4827, 0.862, 0.8533], ["O", 0.4001, 0.0183, 0.5739], ["Ta", 0.9598, 0.0038, 0.61], ["Si", 0.7494, 0.5247, 0.3372], ["Si", 0.7412, 0.4832, 0.5793], ["O", 0.8781, 0.4213, 0.4499], ["O", 0.9226, 0.3503, 0.6828], ["Ta", 0.4097, 0.6662, 0.8398], ["Ta", 0.7171, 0.6798, 0.7637], ["O", 0.5698, 0.659, 0.5634], ["O", 0.1493, 0.7027, 0.4086], ["Si", 0.0553, 0.3386, 0.5673], ["Ta", 0.4256, 0.4631, 0.5723], ["Ta", 0.6864, 0.4185, 0.8509], ["O", 0.4949, 0.7664, 0.6774], ["O", 0.168, 0.1967, 0.3542], ["O", 0.0118, 0.2854, 0.8689], ["O", 0.4235, 0.1103, 0.3062], ["Si", 0.7796, 0.8209, 0.32], ["Ta", 0.0538, 0.3062, 0.7104], ["H", 0.5361, 0.1184, 0.205], ["H", 0.4376, 0.5113, 0.2248], ["H", 0.5031, 0.6373, 0.2602], ["H", 0.4506, 0.7586, 0.2119], ["H", 0.3934, 0.2747, 0.8434], ["H", 0.904, 0.978, 0.9284], ["H", 0.4391, 0.4286, 0.869], ["H", 0.6409, 0.6444, 0.8544]]}, "definitions": "The barrier for holes is the channel's valence edge less the insulator's, and that for electrons is the insulator's conduction edge less the channel's. By our own rule, the glass's valence edge passes over one filled level for every 20 anions, which in oxides usually puts it 0.2 to 0.7 eV under the highest, and with nitrogen can put it further. Its conduction edge passes over up to as many empty levels that are spread over fewer than ten atoms.", "run_times": ["r²SCAN and HSE06 on the channel in our DFT code, 2 runs (3 to 12 atoms): 8 to 30 s each on 16 vCPUs (AMD EPYC, Intel Xeon).", "melt, quench and vibrations of the glass with PET-MAD, 6 runs (104 atoms): 1,249 to 1,874 s each on 4 vCPUs (AMD EPYC, Intel Xeon).", "r²SCAN relaxation of the glass in our DFT code, 6 runs (104 atoms): 142 to 403 s each on 16 vCPUs (AMD EPYC, Intel Xeon).", "levels of the glass in our DFT code, once with HSE06 and twice with dielectric-dependent PBE0, 6 runs (104 atoms): 232 to 567 s each on 16 vCPUs (AMD EPYC, Intel Xeon).", "melt and quench of the film with PET-MAD, 16 runs (126 atoms): 1,244 to 2,056 s each on 4 vCPUs (AMD EPYC, Intel Xeon).", "relaxation of the sheet on the film with PET-MAD and D3, 16 runs (162 atoms): 260 to 736 s each on 4 vCPUs (AMD EPYC, Intel Xeon).", "r²SCAN+rVV10 relaxation of the stack in our DFT code, 16 runs (162 atoms): 72 to 241 s each on 16 vCPUs (AMD EPYC, Intel Xeon)."]}